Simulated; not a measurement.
{"formula": "NaYSiO4", "space_group": "Pnma", "property": "electronic permittivity and Born charges", "method": {"name": "HSE06 perturbation theory, with the ions held, on the structure from r²SCAN", "program": "dft", "known_error": "In our tests of HSE06 on 19 crystals without moments, the electronic permittivity was typically 2% from the measured one, and at worst 35% too low."}, "notes": ["The indices and the reflectance, at normal incidence, hold well below the gap and above the vibrations, and the polarisability is by Clausius and Mossotti's relation. A single permittivity is a mean over directions, and the single index and the reflectance follow from the mean electronic permittivity. The principal indices are listed lowest first, and the birefringence is their spread.", "Tensors have x along a and y in the plane of a and b, and a Born tensor is that of the atom at its site's listed position, with a row for each direction of the field. An element's sites are numbered in the structure's order.", "The structure's stability wasn't tested in HSE06.", "The remaining notes are on the crystal's structure and ground state.", "The gap in r²SCAN is typically 20 to 30% too narrow, by our tests."], "caution": "The crystal's structure or ground state is in some doubt; see the notes after the results.", "structure": {"cell": {"a": 11.157, "b": 6.413, "c": 5.125}, "sites": [["Na", "4a", 0, 0, 0], ["Y", "4c", 0.2197, 0.25, 0.499], ["Si", "4c", 0.401, 0.25, 0.9367], ["O", "4c", 0.038, 0.25, 0.6698], ["O", "4c", 0.388, 0.25, 0.2498], ["O", "8d", 0.1704, 0.552, 0.2971]], "relaxed_in": "r²SCAN", "starting_structure": "a measured one from the Crystallography Open Database"}, "values": {"electronic_permittivity": 2.78, "refractive_index": 1.67, "principal_refractive_indices": [1.644, 1.669, 1.685], "birefringence": 0.04, "reflectance_below_the_gap": 0.062, "electronic_polarisability_Å3_per_formula_unit": 8.14, "electronic_permittivity_tensor": [[2.84, 0, 0], [0, 2.78, 0], [0, 0, 2.7]], "born_charges_e": [{"site": "Na", "mean": 1.07, "tensor": [[1.06, -0.12, -0.01], [-0.1, 0.99, -0.05], [0.01, -0.06, 1.16]]}, {"site": "Y", "mean": 3.66, "tensor": [[3.85, 0, -0.14], [0, 3.83, 0], [-0.03, 0, 3.29]]}, {"site": "Si", "mean": 3.04, "tensor": [[3.27, 0, -0.18], [0, 2.89, 0], [0.13, 0, 2.95]]}, {"site": "O1", "mean": -1.94, "tensor": [[-3.03, 0, 0.04], [0, -1.37, 0], [0.11, 0, -1.41]]}, {"site": "O2", "mean": -1.86, "tensor": [[-1.82, 0, 0.5], [0, -1.33, 0], [0.49, 0, -2.43]]}, {"site": "O3", "mean": -1.99, "tensor": [[-1.67, 0.29, 0.32], [0.31, -2.51, 0.27], [0.37, 0.23, -1.78]]}]}, "measured": ["Measured on NaYSiO4 (phase not stated): refractive index 1.832 (at 589 nm, middle principal value).", "Measured on NaYSiO4 (hexagonal): refractive index 1.832 (at 589 nm, in the basal plane)."], "ground_state": {"method": "r²SCAN", "program": "dft", "energy_above_hull_meV_per_atom": 0, "magnetic_order": "none"}, "notes_on_the_results": {"notes": ["The remaining notes are on the crystal's structure and ground state.", "The crystal's relaxation began in space group Pna2_1 with 28 atoms in the primitive cell, and ended within 0.03 Å of the higher symmetry of space group Pnma.", "Learned potentials relaxed some other structures of this formula and put them higher, and DFT didn't calculate them, so one may still be lower."]}, "run_times": {"this_property": ["HSE06 single point (28 atoms, 8 k-points): 17 s on 16 vCPUs (AMD EPYC).", "HSE06 DFPT permittivity and Born charges with their ground state (28 atoms, 8 k-points, further k-points of its own for the field's response): 2.9 min on 16 vCPUs (Intel Xeon).", "Together these used 51 vCPU-minutes."]}}